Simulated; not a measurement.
{"formula": "CoPd2Ag", "space_group": "R3m", "property": "relaxed structure and formation energy", "method": {"name": "r²SCAN", "program": "dft", "known_error": "On magnetic metals in our tests, it missed measured formation enthalpies by 0.08 eV per atom and volumes by 2% on average. Its competing phases and elements may have used any of our builds. Put on one zero, their energies agreed within 0.13 meV per atom in nine of ten, but about one magnetic run in fifty ended in another state."}, "notes": ["A learned potential took the relaxation's first steps, and DFT finished it. No distortion of lower symmetry was looked for, except any that an order of spins or orbitals brings, so the crystal may be unstable against one.", "The hull is built from a list of measured and predicted phases of these elements, in the same method. Most of those were relaxed by a learned potential and then loosely by DFT, which in a few left the potential's cell as it was.", "In our tests the cohesive energies of 22 transition metals missed by 0.4 eV per atom on average, and a compound carries its elements' errors in proportion.", "The states at the Fermi level are averaged over about 0.1 eV.", "A label such as Pd1 counts that element's sites, in the structure's order.", "The formation energy is relative to ferromagnetic fcc Co (lower in r²SCAN than its usual form), fcc Pd (ferromagnetic in r²SCAN, unlike the real metal; the moments lower that metal by about 10 meV per Pd atom) and fcc Ag.", "Our list of phases has no other structure of this formula, so none was compared.", "r²SCAN puts the magnetic metals Cr, Fe and Co too low in energy beside many of their compounds, so one that has been made can seem unstable, most of all where that element is among its competing phases. In our tests, the formation energies of CoSb, Co₂P, Zr₂Co, HfCo₂, FeGe, FeSi and Cr₃Si lay about 0.1 to 0.2 eV per atom above measured ones, but those of Pt's alloys with Cr or Fe (CrPt₃, FePt, FePt₃ and Fe₃Pt) lay about as far below.", "r²SCAN can give a metal moments that are too large, or that the real one lacks, and can choose the wrong order."], "structure": {"cell": {"a": 2.754, "c": 26.816}, "sites": [["Co", "3a", 0, 0, 0], ["Pd", "3a", 0, 0, 0.4103], ["Pd", "3a", 0, 0, 0.5897], ["Ag", "3a", 0, 0, 0.1668]], "relaxed_in": "r²SCAN", "before_relaxation": {"source": "a calculated one from the Alexandria database", "space_group": "R3m", "cell": {"a": 2.788, "c": 26.812}, "sites": [["Co", "3a", 0, 0, 0], ["Pd", "3a", 0, 0, 0.4099], ["Pd", "3a", 0, 0, 0.5901], ["Ag", "3a", 0, 0, 0.1668]]}}, "values": {"formation_energy_eV_per_atom": 0.035, "energy_above_hull_meV_per_atom": 83, "cohesive_energy_eV_per_atom": 3.91, "band_gap_eV": 0.0, "states_at_fermi_level_per_eV_per_atom": 0.78, "unenhanced_sommerfeld_coefficient_mJ_per_K2_per_mol_of_atoms": 1.83, "density_g_per_cm3": 10.74, "volume_Å3_per_atom": 14.68, "magnetic_order": "ferromagnetic", "kind_of_order_is_decided_in_this_method": true, "net_moment_μB_per_formula_unit": 2.53, "dimensions_of_bonding": 3, "is_polar": true, "nearest_neighbours_Å": {"Co–Pd": 2.61, "Ag–Ag": 2.75}, "neighbours": {"Co": "6 Pd at 2.61 Å and 6 Co at 2.75 Å [cuboctahedron]", "Pd1": "3 Co at 2.61 Å, 6 Pd at 2.75 Å and 3 Ag at 2.89 Å [anticuboctahedron]", "Pd2": "3 Co at 2.61 Å, 6 Pd at 2.75 Å and 3 Ag at 2.88 Å [cuboctahedron]", "Ag": "6 Ag at 2.75 Å and 6 Pd (3 at 2.88 and 3 at 2.89 Å) [anticuboctahedron]"}, "lowest_mixture_of_other_formulas": [{"formula": "PdAg", "space_group": "R-3m", "share_of_atoms": 0.5, "formation_energy_eV_per_atom": -0.076, "structure_is_from": "the Materials Project"}, {"formula": "CoPd2", "space_group": "I4/mmm", "share_of_atoms": 0.375, "formation_energy_eV_per_atom": -0.025, "structure_is_from": "Alexandria"}, {"formula": "Co", "share_of_atoms": 0.125}], "energy_above_that_mixture_meV_per_atom": 83}, "run_times": {"relaxation_and_ground_state": ["The learned potential PET-OMat, first guess at the structure, which DFT may not use (4 atoms): 13 s on 4 vCPUs (AMD EPYC).", "r²SCAN single point, 6 runs: from 12 s (4 atoms, 169 k-points, spin-polarised) to 2.1 min (8 atoms, 392 k-points, spin-polarised, light settings) on 4 vCPUs (Intel Xeon), summing to 4.0 min.", "r²SCAN single point, 8 runs (spin-polarised): from 27 s (8 atoms, 392 k-points, light settings) to 11 min (16 atoms, 1,568 k-points) on 16 vCPUs (Intel Xeon), summing to 21 min.", "r²SCAN relaxation (4 atoms, 784 k-points, spin-polarised, 5 steps): 45 s on 4 vCPUs (Intel Xeon).", "r²SCAN relaxation, 6 runs (spin-polarised): from 42 s (4 atoms, 3,456 k-points, 5 steps) to 9.9 min (16 atoms, 1,568 k-points, 7 steps) on 16 vCPUs (Intel Xeon), summing to 18 min.", "r²SCAN single point with band energies (4 atoms, 6,272 k-points, bands at 338 k-points, spin-polarised): 59 s on 16 vCPUs (Intel Xeon).", "Together these used 11 vCPU-hours."]}}